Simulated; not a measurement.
{"formula": "Ti3Fe2Ni", "space_group": "P4/mmm", "property": "magnetocrystalline anisotropy and orbital moments", "method": {"name": "r²SCAN with spin–orbit coupling, in the projected form, by second variation, summed by tetrahedra", "program": "dft", "known_error": "On 20 ferromagnetic metals in our tests, given their measured structures and orders, it had the measured easy direction for 16 and the anisotropy constant within a factor of two for 10, but another order can reverse its sign. r²SCAN has no unique form for spins that can tilt. On 60 random magnets with small cells, in the DFT code but with smearing, older PAW data and coarser k-meshes, the spin–orbit part in its multicollinear form, which we trust less, differed from the projected form's by a median of 21%, and had the other sign for 6. In the projected form, second variation came within 10% of self-consistent runs for 56 of the 58 of those that had both."}, "notes": ["The anisotropy is for 0 K, and includes the dipolar energy. We haven't tested the orbital moments against measurements.", "An element's sites are numbered as they come in the structure.", "The remaining notes are on the crystal's structure and ground state.", "r²SCAN puts the magnetic metals Cr, Fe and Co too low in energy beside many of their compounds, so one that has been made can seem unstable, most of all where that element is among its competing phases.", "r²SCAN can give a metal moments that are too large, or that the real one lacks, and can choose the wrong order."], "values": {"anisotropy_constant_MJ_per_m3": -0.11, "anisotropy_energy_meV_per_magnetic_atom": -0.027, "easy_plane_at_right_angles_to": "c", "direction_is_clear_of_the_k_point_error": true, "spin_magnetisation_T": 0.15, "orbital_moments_μB": {"spins along c": {"Ti1": -0.015, "Ti2": -0.01, "Fe": 0.025, "Ni": 0.012}, "spins along a": {"Ti1": -0.015, "Ti2": -0.011, "Fe": 0.025, "Ni": 0.019}}}, "structure": {"cell": {"a": 2.994, "c": 8.898}, "sites": [["Ti", "1a", 0, 0, 0], ["Ti", "2g", 0, 0, 0.3291], ["Fe", "2h", 0.5, 0.5, 0.1705], ["Ni", "1d", 0.5, 0.5, 0.5]], "relaxed_in": "r²SCAN", "starting_structure": "a calculated one from the Alexandria database"}, "ground_state": {"method": "r²SCAN", "program": "dft", "energy_above_hull_meV_per_atom": 15, "magnetic_order": "ferrimagnetic"}, "notes_on_the_results": {"notes": ["Spin–orbit coupling is added to the collinear state by second variation. In r²SCAN the spin moments within atomic spheres are Ti1 −0.70, Ti2 −0.41, Fe 1.56, Ni 0.26 μB. The magnetic atoms are taken to be those of Fe.", "The spins lie in the plane at right angles to c. Along c they cost 0.0270 meV per magnetic atom more, so K = −0.108 MJ/m³, to within about 0.009 from the k-points and how they are summed.", "In meV per magnetic atom, the energy along a less that along c is made of −0.0265 from spin–orbit coupling in second variation with smearing, +0.0031 from removing the smearing and −0.0037 from the dipolar fields between the atoms (without a sample's shape). Half the change in each element's spin–orbit energy is Ti −0.0028, Fe −0.0285, Ni +0.0048. That splits what two elements cause together equally between them, and would add up to the first part if second order were exact.", "Orbital moments are means over a site's atoms, projected on orthogonalised (Löwdin) atomic orbitals, in second variation, and positive where parallel to the atom's spin.", "The anisotropy field 2|K|/M would be 1.82 T, but no field, magnetic hardness or energy product is given as a value where μ₀M is under 0.2 T.", "The dipolar part is summed over the spin density of the run without spin–orbit coupling. It leaves out each atom's field on itself, taking an atom to be all the points that lie nearest to it. With touching spheres as the atoms, it would be −0.0036 meV per magnetic atom, in place of −0.0037.", "In its projected form, r²SCAN sees the spin density only along the direction that is being tested, so a tilt of the spins away from that direction has no exchange field.", "The finest k-mesh has 3,888 points. The directions' energies are summed on it by tetrahedra, which have no smearing but converge more slowly with the k-mesh. The density, the spin and orbital moments and the elements' shares have a Gaussian smearing of 0.1 eV. The PAW data and the cutoff, of 561 eV, are the defaults of the DFT code."]}, "run_times": {"this_property": ["r²SCAN single point (6 atoms, 486 k-points, spin-polarised): 19 s on 4 vCPUs (Intel Xeon).", "NumPy and SciPy, dipolar sum over the spin density: 3 s on 4 vCPUs (Intel Xeon).", "r²SCAN single point with force-theorem magnetic anisotropy, continued from the converged state (6 atoms, 486 k-points, 3,888-point k-mesh for the non-self-consistent bands, spin-polarised): 2.0 min on 4 vCPUs (Intel Xeon).", "Together these used 9.3 vCPU-minutes."]}}